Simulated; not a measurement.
{"formula": "SrAg2SnSe3S", "space_group": "P1", "property": "relaxed structure and formation energy", "method": {"name": "r²SCAN+rVV10", "program": "dft", "known_error": "On compounds with a large volume per atom in our tests, it missed measured formation enthalpies by 0.06 eV per atom and volumes by 1.7% on average. Its competing phases and elements may have used any of our builds. Put on one zero, their energies agreed within 0.13 meV per atom in nine of ten, but about one magnetic run in fifty ended in another state."}, "notes": ["A learned potential took the relaxation's first steps, and DFT finished it. No distortion of lower symmetry was looked for, except any that an order of spins or orbitals brings, so the crystal may be unstable against one.", "The values with spin–orbit coupling rest on a further run, with no atom moved. All the others leave it out.", "The hull is built from a list of measured and predicted phases of these elements, in the same method. Most of those were relaxed by a learned potential and then loosely by DFT, which in a few left the potential's cell as it was.", "In our tests the cohesive energies of 22 transition metals missed by 0.4 eV per atom on average, and a compound carries its elements' errors in proportion.", "A label such as Ag1 counts that element's sites, in the structure's order.", "Our list of phases has no other structure of this formula, so none was compared.", "r²SCAN+rVV10 puts Cu's and Ag's filled d levels too high, so such a compound's gap is typically 0.6 to 1.1 eV too narrow, and can close."], "caution": "Some of these results are doubtful; see the notes after them.", "structure": {"cell": {"a": 6.435, "b": 6.463, "c": 6.484, "alpha": 104.26, "beta": 111.33, "gamma": 113.18}, "sites": [["Ag", "1a", 0, 0, 0], ["Ag", "1a", 0.0037, 0.6145, 0.647], ["Sr", "1a", 0.5048, 0.8215, 0.3325], ["Sn", "1a", 0.4916, 0.3194, 0.8288], ["Se", "1a", 0.4995, 0.9376, 0.854], ["Se", "1a", 0.5004, 0.3449, 0.4483], ["Se", "1a", 0.9067, 0.7069, 0.2103], ["S", "1a", 0.1046, 0.2967, 0.8168]], "relaxed_in": "r²SCAN+rVV10", "before_relaxation": {"source": "a calculated one from the Open Quantum Materials Database", "space_group": "P1", "cell": {"a": 6.547, "b": 6.566, "c": 6.579, "alpha": 104.32, "beta": 110.1, "gamma": 113.84}, "sites": [["Ag", "1a", 0, 0, 0], ["Ag", "1a", 0.0008, 0.6103, 0.6402], ["Sr", "1a", 0.4948, 0.8044, 0.3199], ["Sn", "1a", 0.4921, 0.3113, 0.8243], ["Se", "1a", 0.4906, 0.9226, 0.8367], ["Se", "1a", 0.5059, 0.3306, 0.4433], ["Se", "1a", 0.9003, 0.7024, 0.2003], ["S", "1a", 0.1125, 0.295, 0.8213]]}}, "values": {"formation_energy_eV_per_atom": -0.819, "energy_above_hull_meV_per_atom": 19, "cohesive_energy_eV_per_atom": 3.69, "band_gap_eV": 0.25, "gap_is_direct": false, "least_direct_gap_eV": 0.66, "density_g_per_cm3": 5.58, "volume_Å3_per_atom": 25.71, "magnetic_order": "none", "formation_energy_with_spin_orbit_eV_per_atom": -0.816, "band_gap_with_spin_orbit_eV": 0.25, "least_direct_gap_with_spin_orbit_eV": 0.66, "dimensions_of_bonding": 3, "is_polar": true, "nearest_neighbours_Å": {"Sn–S": 2.41, "Ag–S": 2.5, "Sn–Se": 2.53, "Ag–Se": 2.57, "Sr–Se": 3.25}, "neighbours": {"Ag1": "1 S at 2.50 Å, 3 Se (1 at 2.60, 1 at 2.83 and 1 at 2.85 Å) and 1 Ag at 2.95 Å [AgSSe₃, with angles of 87 to 178°]", "Ag2": "3 Se (2 at 2.57 and 1 at 2.93 Å), 1 S at 2.74 Å and 1 Ag at 2.95 Å [AgSe₃S, with angles of 88 to 172°]", "Sr": "6 Se at 3.25 to 3.36 Å and 2 S at 3.25 and 3.36 Å [SrSe₆S₂ triangular dodecahedron]", "Sn": "1 S at 2.41 Å and 3 Se at 2.53 Å [SnSSe₃ tetrahedron]", "Se1 and Se2": "1 Sn at 2.53 Å, 2 Ag at 2.57 to 2.85 Å and 2 Sr at 3.29 to 3.36 Å", "Se3": "1 Sn at 2.53 Å, 2 Ag at 2.60 and 2.93 Å and 2 Sr at 3.25 and 3.35 Å", "S": "1 Sn at 2.41 Å, 2 Ag at 2.50 and 2.74 Å and 2 Sr at 3.25 and 3.36 Å"}, "shortest_distances_of_other_pairs_Å": {"Ag–Sn": 3.75, "Ag–Sr": 3.85, "Sr–Sn": 3.95}, "lowest_mixture_of_other_formulas": [{"formula": "Ag8SnSe6", "space_group": "Pmn2_1", "share_of_atoms": 0.375, "formation_energy_eV_per_atom": -0.191, "structure_is_from": "the Materials Project"}, {"formula": "AgSnSe2", "space_group": "R-3m", "share_of_atoms": 0.2, "formation_energy_eV_per_atom": -0.357, "structure_is_from": "the Materials Project"}, {"formula": "Sr2SnSe5", "space_group": "P2_12_12", "share_of_atoms": 0.2, "formation_energy_eV_per_atom": -1.394, "structure_is_from": "the Materials Project"}, {"formula": "SrSnS3", "space_group": "Pnma", "share_of_atoms": 0.125, "formation_energy_eV_per_atom": -1.339, "structure_is_from": "the Materials Project"}, {"formula": "SrS", "space_group": "Fm-3m", "share_of_atoms": 0.1, "formation_energy_eV_per_atom": -2.489, "structure_is_from": "the Materials Project"}], "energy_above_that_mixture_meV_per_atom": 19}, "notes_on_the_results": {"notes": ["With a gap as narrow as this crystal's, r²SCAN+rVV10 can put the wrong valley lowest, as it does in Ge.", "Through its 3 Se and 1 S, each Ag shares edges with 4 Sr, and corners with 4 Ag (Ag–S/Se–Ag 145 to 152°) and 4 Sn. Through its 6 Se and 2 S, Sr shares edges with 8 Ag and 2 Sn, and corners with 8 Sr and 4 Sn. Through its 3 Se and 1 S, Sn shares edges with 2 Sr, and corners with 8 Ag and 4 Sr.", "The formation energy is relative to fcc Ag, fcc Sr (ferromagnetic in r²SCAN+rVV10, unlike the real metal; the moments lower that metal by about 8 meV per Sr atom), grey Sn, trigonal Se and orthorhombic S₈.", "No moments survive from a start with parallel spins.", "The band gap is indirect, from the zone-boundary point k = (−0.5, 0.5, 0.5) to Γ. The least direct gap lies at the zone-boundary point k = (−0.5, 0.5, 0.5). Here k is in the reciprocal axes of the conventional cell."]}, "run_times": {"relaxation_and_ground_state": ["The learned potential PET-MAD, first guess at the structure, which DFT may not use (8 atoms): 13 s on 4 vCPUs (Intel Xeon).", "r²SCAN+rVV10 single point, 2 runs (8 atoms): 11 s (4×4×4 k-mesh, spin-polarised) and 15 s (6×6×6 k-mesh) on 16 vCPUs (AMD EPYC).", "r²SCAN+rVV10 single point (8 atoms, 4×4×4 k-mesh): 15 s on 4 vCPUs (AMD EPYC).", "r²SCAN+rVV10 relaxation (8 atoms, 96 k-points, 7 steps): 27 s on 16 vCPUs (AMD EPYC).", "r²SCAN+rVV10 single point with band energies, 2 runs (8 atoms, 5×5×5 k-mesh): 13 s (bands at 30 k-points) and 27 s (bands at 373 k-points) on 16 vCPUs (AMD EPYC).", "r²SCAN+rVV10+SOC single point with band energies (8 atoms, 4×4×4 k-mesh, bands at 13 k-points): 24 s on 16 vCPUs (AMD EPYC).", "Together these used 33 vCPU-minutes."]}}